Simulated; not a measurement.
{"formula": "CaPt2Ga5", "space_group": "Immm", "property": "optical response and colour of a metal", "method": {"name": "r²SCAN", "program": "dft", "known_error": "In our tests on 21 metals, its reflectance near 633 nm missed the measured one by 4 percentage points in the median, but by 19 to 28 in copper, TiN and AuAl₂, and in an earlier test by 38 in VN."}, "notes": ["The spectrum is that of independent particles, without local fields or spin–orbit coupling. The free electrons' damping isn't calculated, but taken as 0.1 eV. The transitions between bands are smeared by 0.1 eV, and their lifetimes, which would smooth peaks and dips, are left out.", "A reflectance is a flat surface's at normal incidence, and the colour is that of its mirror reflection in daylight. They and ε are means over polarisations. The film is free-standing and has that mean ε, and the sunlight is AM1.5G. The sphere is far smaller than the wavelength, and a value for a range is a mean over photon energy.", "The lowest plasmon is taken as the first energy at which ε₁ rises through zero with an ε₂ under 2, or under 5 if that zero is sharp. The strongest peak of energy loss can lie far higher. Over 8 eV ε₁ often grazes zero, so the plasmon can be many eV wide, and another zero could have counted. Its energy hasn't been tested against measurement."], "values": {"unscreened_plasma_energy_of_free_electrons_eV": 5.22, "least_unscreened_plasma_energy_over_polarisations_eV": 4.72, "polarisation_of_plasmon_and_onset": "along a", "lowest_plasmon_eV": 14.52, "interband_onset_eV": null, "reflectance_percent": {"450 nm": 58, "550 nm": 63, "633 nm": 63, "650 nm": 62}, "permittivity_at_633_nm": {"ε1": -7.0, "ε2": 26}, "interband_ε2": {"0.5 eV": 31, "0.75 eV": 32, "1 eV": 33, "1.25 eV": 35, "1.5 eV": 35, "2 eV": 25, "3 eV": 13, "5 eV": 7.0}, "plasmonic_quality_−ε1/ε2_at_633_nm": 0.27, "colour_CIELAB": {"L*": 83, "a*": -1, "b*": 4, "C*": 4}, "sunlight_absorbed_by_an_opaque_piece_percent": 37, "daylight_through_a_10_nm_film_percent": 20, "width_of_hyperbolic_range_eV": 0.0, "absorption_of_a_small_sphere_in_water_um2_per_um3": {"400 to 700 nm": 15, "700 to 1350 nm": 4.2}, "mean_interband_ε2_from_800_to_2500_nm": 34}, "structure": {"cell": {"a": 3.976, "b": 7.389, "c": 9.894}, "sites": [["Ca", "2a", 0, 0, 0], ["Pt", "4j", 0.5, 0, 0.2556], ["Ga", "2d", 0.5, 0, 0.5], ["Ga", "8l", 0, 0.1955, 0.3549]], "relaxed_in": "r²SCAN", "starting_structure": "a guess, made by putting other elements into a known structure and scaling its cell"}, "ground_state": {"method": "r²SCAN", "program": "dft", "energy_above_hull_meV_per_atom": 48, "magnetic_order": "none"}, "notes_on_the_results": {"notes": ["The free electrons' plasma energy is 5.22 eV (5.7 along a, 4.7 along b and 5.2 along c). The plasmon is given for light polarised along a, where the crystal conducts best. That polarisation's ε₁ first rises through zero at 1.97 eV, but with an ε₂ of 21 that is too damped to count as a plasmon. The lowest zero that is sharp, or has little loss, is the plasmon at 14.52 eV.", "Up to 8 eV, the mean ε₂ of the transitions between bands has a local peak of 36 at 1.4 eV. For light polarised along a, the ε₂ of the transitions between bands is already over 1 at 0.3 eV, the lowest energy that is looked at, so no onset is given. A clear window, in which it stays under 1 just above the plasmon, is looked for only where the plasmon lies under 5 eV.", "At 633 nm, by axis, ε is −0.09 + 21i along a, −14 + 28i along b and −6.4 + 30i along c. Depending on the polarisation, it reflects 54% along a, 69% along b and 64% along c, a contrast of 15 points.", "The absorption of a small sphere of it in water has no strong, clear peak between 0.5 and 5 eV, but rises to 74 μm² per μm³ by 5 eV. The sphere's plasmon needs ε₁ near −3.5 and a small ε₂.", "From 0.81 eV to 1.43 eV, ε₁ is negative for one polarisation and positive for another. But to count as hyperbolic it has to be larger in size than ε₂ in both, and no such range is 0.05 eV wide. Within that stretch it comes nearest at 1.05 eV, where ε is −3.0 + 32i along a, 5.6 + 41i along b and −4.7 + 32i along c."]}, "run_times": {"this_property": ["r²SCAN single point with independent-particle optics (8 atoms, 432 k-points, 216-point k-mesh for the optics, 115 bands, k·p interpolation between the k-points): 96 s on 4 vCPUs (AMD EPYC)."]}}